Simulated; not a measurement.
{"formula": "FeTaO4", "space_group": "P2/c", "property": "band gap and magnetic moments under pressure", "method": {"name": "r²SCAN+U (U = 2.5 eV on Fe), from cells of slightly less and more volume with the shape and atoms relaxed, at 0 K", "program": "dft", "known_error": "In our tests of r²SCAN on nine mostly stiff crystals without moments, the gap's dE/d ln V was on average 1.0 eV from the measured one and its dE/dP 7 meV per GPa, though a soft crystal's error per GPa can be many times that, and those tests say nothing of a magnet's slopes."}, "notes": ["The slopes leave out spin–orbit coupling, which can change them.", "The remaining notes are on the crystal's structure and ground state.", "In our tests on oxides, the gap in r²SCAN with a U missed measured ones by 0.5 eV on average, and was about as often too wide as too narrow.", "r²SCAN+U can choose the wrong magnetic order, or give one to a crystal that really has none."], "caution": "Some of these results are doubtful; see the notes after them.", "structure": {"cell": {"a": 4.654, "b": 5.629, "c": 5.013, "beta": 90.14}, "sites": [["Fe", "2e", 0, 0.165, 0.25], ["Ta", "2f", 0.5, 0.6782, 0.25], ["O", "4g", 0.2316, 0.1159, 0.9153], ["O", "4g", 0.2755, 0.3873, 0.4228]], "relaxed_in": "r²SCAN+U (U = 2.5 eV on Fe)", "starting_structure": "a calculated one from the Alexandria database"}, "values": {"gap_slope_with_pressure_meV_per_GPa": null, "gap_slope_with_log_volume_eV": null, "least_direct_gap_slope_with_log_volume_eV": null, "log_moment_slope_with_log_volume": 0.05, "hydrostatic_bulk_modulus_GPa": 209}, "ground_state": {"method": "r²SCAN+U", "program": "dft", "energy_above_hull_meV_per_atom": 0, "band_gap_eV": 2.63, "band_gap_with_spin_orbit_eV": 2.63, "magnetic_order": "antiferromagnetic"}, "notes_on_the_results": {"notes": ["With 2% less and more volume (steps of 0.02 in ln V), and the shape and atoms relaxed, in the same magnetic order, the pressure changes by +4.35 and −4.02 GPa, which is a bulk modulus of 209 GPa. Each 1% of volume changes a by 0.31%, b by 0.38% and c by 0.31%, and the angles too.", "The r²SCAN+U gap changes by +15 meV when squeezed and by −27 meV when stretched. Those make no single slope. The squeezed side alone gives a dE/d ln V of −0.75 eV and the stretched side −1.35, and neither counts as a result.", "The least direct gap changes by +15 meV when squeezed and by −28 meV when stretched. Those make no single slope. The squeezed side alone gives a dE/d ln V of −0.74 eV and the stretched side −1.38, and neither counts as a result.", "The integral of the spin density's size, which is 0.81 μB per atom, changes by −0.10% when squeezed and by +0.10% when stretched, so d ln m/d ln V is 0.05."]}, "run_times": {"this_property": ["r²SCAN+U relaxation in a fixed cell, 7 runs (24 atoms, 150 k-points, spin-polarised): from 40 s (3 steps) to 97 s (6 steps) on 16 vCPUs (AMD EPYC), summing to 7.7 min.", "r²SCAN+U single point with band energies, 3 runs (24 atoms, 150 k-points, bands at 47 k-points, spin-polarised): 26 to 46 s each on 16 vCPUs (AMD EPYC), summing to 1.9 min.", "Together these used 2.6 vCPU-hours."]}}